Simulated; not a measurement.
{"formula": "CdSe", "space_group": "P6_3mc", "property": "self-trapping of a carrier as a small polaron", "of": {"carrier": "hole"}, "method": {"name": "r²SCAN+rVV10 supercell at one k-point, searched from several distortions in PBEsol, with the carrier's self-interaction avoided by taking its energy from an orbital of the distorted, neutral cell and its forces from a run with a twentieth of it", "program": "VASP 6.6.1, with our DFT code for the permittivities", "known_error": "In 34 cases in oxides and halides, of which only three were free holes, it agreed with measurement on whether a carrier traps itself."}, "caution": "Some of these results are doubtful; see the notes after them.", "structure": {"cell": {"a": 4.317, "c": 7.042}, "sites": [["Cd", "2b", "1/3", "2/3", 0], ["Se", "2b", "1/3", "2/3", 0.3757]], "relaxed_in": "r²SCAN+rVV10", "starting_structure": "a measured one from the Crystallography Open Database"}, "values": {"trapping_energy_eV": 0.0}, "ground_state": {"method": "r²SCAN+rVV10", "program": "our DFT code", "energy_above_hull_meV_per_atom": 0, "magnetic_order": "none"}, "notes_on_the_results": {"notes": ["The supercell has 48 atoms, and its images lie 11.1 Å apart. In that cell, at one mean-value k-point, away from Γ, VASP relaxed one starting distortion with PBEsol, in which it never bound the hole, and then that one with r²SCAN+rVV10. In r²SCAN+rVV10, at that k-point, the undistorted cell's highest filled orbital is 81% on Se and 19% on Cd, counting only what lies within spheres about the atoms.", "No self-trapped hole was found. From the likeliest starting structure it spread too far to count as localised in both functionals, even when the forces that it exerts on the atoms were artificially increased. So the trapping energy is given as 0. A large polaron, wider than the cell, isn't ruled out.", "A starting distortion around a single atom was calculated for Se, and for no other element. The valence-band top is mixed with Cd's 4d levels, which r²SCAN+rVV10 puts too high. That favours a free hole, so a hole that would trap itself may have been missed.", "The remaining notes are on the crystal's structure and ground state.", "At its size, the gap in r²SCAN+rVV10 is typically 20 to 40% too narrow, by our tests, and can be under half the real one."]}, "run_times": {"this_property": ["Our DFT code, r²SCAN single point, 2 runs (4 atoms): 6 s (108 k-points) and 7 s (486 k-points) on 4 vCPUs (AMD EPYC).", "Our DFT code, r²SCAN single point with band energies, 2 runs (4 atoms, 108 k-points): 5 s (bands at 3 k-points) and 8 s (bands at 64 k-points) on 4 vCPUs (AMD EPYC).", "Our DFT code, r²SCAN DFPT Γ-point phonons, permittivity and Born charges with their ground state (4 atoms, 245 k-points, 700-point k-mesh for the density and further k-points of its own for the field's response): 83 s on 4 vCPUs (AMD EPYC).", "pydefect, finite-size charge corrections: 3 s on 4 vCPUs (AMD EPYC)."]}}